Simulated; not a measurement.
{"formula": "Sc2AlSi", "space_group": "Amm2", "property": "optical response and colour of a metal", "method": {"name": "r²SCAN", "program": "dft", "known_error": "In our tests on 21 metals, its reflectance near 633 nm missed the measured one by 4 percentage points in the median, but by 19 to 28 in copper, TiN and AuAl₂, and in an earlier test by 38 in VN."}, "notes": ["The spectrum is that of independent particles, without local fields or spin–orbit coupling. The free electrons' damping isn't calculated, but taken as 0.1 eV. The transitions between bands are smeared by 0.1 eV, and their lifetimes, which would smooth peaks and dips, are left out.", "A reflectance is a flat surface's at normal incidence, and the colour is that of its mirror reflection in daylight. They and ε are means over polarisations. The film is free-standing and has that mean ε, and the sunlight is AM1.5G. The sphere is far smaller than the wavelength, and a value for a range is a mean over photon energy. The dip is the lowest clear local minimum from 390 to 750 nm, and its place is only rough.", "The lowest plasmon is taken as the first energy at which ε₁ rises through zero with an ε₂ under 2, or under 5 if that zero is sharp. The strongest peak of energy loss can lie far higher. Over 8 eV ε₁ often grazes zero, so the plasmon can be many eV wide, and another zero could have counted. Its energy hasn't been tested against measurement."], "values": {"unscreened_plasma_energy_of_free_electrons_eV": 3.37, "least_unscreened_plasma_energy_over_polarisations_eV": 1.9, "polarisation_of_plasmon_and_onset": "along a", "lowest_plasmon_eV": 15.06, "interband_onset_eV": null, "reflectance_percent": {"450 nm": 46, "550 nm": 45, "633 nm": 49, "650 nm": 50}, "permittivity_at_633_nm": {"ε1": 2.0, "ε2": 17}, "dip_in_reflectance": {"wavelength_nm": 570, "reflectance_percent": 43}, "interband_ε2": {"0.5 eV": 48, "0.75 eV": 29, "1 eV": 16, "1.25 eV": 14, "1.5 eV": 14, "2 eV": 15, "3 eV": 12, "5 eV": 11}, "colour_CIELAB": {"L*": 73, "a*": 0, "b*": 1, "C*": 1}, "sunlight_absorbed_by_an_opaque_piece_percent": 50, "daylight_through_a_10_nm_film_percent": 30, "width_of_hyperbolic_range_eV": 0.0, "absorption_of_a_small_sphere_in_water_um2_per_um3": {"400 to 700 nm": 16, "700 to 1350 nm": 7.4}, "mean_interband_ε2_from_800_to_2500_nm": 23}, "structure": {"cell": {"a": 3.813, "b": 4.044, "c": 10.168}, "sites": [["Sc", "2a", 0, 0, 0], ["Sc", "2b", 0.5, 0, 0.2789], ["Al", "2a", 0, 0, 0.7159], ["Si", "2b", 0.5, 0, 0.5583]], "relaxed_in": "r²SCAN", "starting_structure": "a calculated one from the Alexandria database"}, "ground_state": {"method": "r²SCAN", "program": "dft", "energy_above_hull_meV_per_atom": 55, "magnetic_order": "none"}, "notes_on_the_results": {"notes": ["The free electrons' plasma energy is 3.37 eV (4.6 along a, 1.9 along b and 3.0 along c). The plasmon is given for light polarised along a, where the crystal conducts best. That polarisation's ε₁ first rises through zero at 1.06 eV, but with an ε₂ of 12 that is too damped to count as a plasmon. The lowest zero that is sharp, or has little loss, is the plasmon at 15.06 eV.", "Up to 8 eV, the mean ε₂ of the transitions between bands has local peaks of 19 at 1.9 eV and 12 at 5.5 eV. For light polarised along a, the ε₂ of the transitions between bands is already over 1 at 0.3 eV, the lowest energy that is looked at, so no onset is given. A clear window, in which it stays under 1 just above the plasmon, is looked for only where the plasmon lies under 5 eV.", "At 633 nm, by axis, ε is 2.4 + 15i along a, 5.4 + 18i along b and −1.8 + 17i along c. Depending on the polarisation, it reflects 46% along a, 48% along b and 54% along c, a contrast of 8 points.", "Between 0.5 and 5 eV, a small sphere of it in water absorbs with its most prominent peak at 3.68 eV, where its cross-section for each volume is 38 μm² per μm³ and ε is 0.33 + 7.6i for the polarisation that absorbs most. The sphere's plasmon needs ε₁ near −3.5 and a small ε₂.", "From 2.81 eV to 3.71 eV, ε₁ is negative for one polarisation and positive for another, and that is the widest of several such stretches. But to count as hyperbolic it has to be larger in size than ε₂ in both, and no such range is 0.05 eV wide. Within that stretch it comes nearest at 2.96 eV, where ε is 1.4 + 12i along a, 2.4 + 15i along b and −1.7 + 11i along c."]}, "run_times": {"this_property": ["r²SCAN single point with independent-particle optics (4 atoms, 864 k-points, 432-point k-mesh for the optics, 50 bands, k·p interpolation between the k-points): 34 s on 4 vCPUs (AMD EPYC)."]}}